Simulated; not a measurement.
{"formula": "SrScGa4", "space_group": "P6/mmm", "property": "electric field gradients and quadrupole couplings", "method": {"name": "r²SCAN", "program": "dft", "known_error": "In our tests on 74 crystals, 83 quadrupole couplings of various elements lay typically 10% from the measured ones, and within 25% four times in five, though small ones can be far off."}, "notes": ["The gradients are for atoms at rest. Vzz is the tensor's principal value of largest size. A coupling is the size of eQVzz/h, for the isotope's tabulated quadrupole moment Q (Stone, IAEA, INDC(NDS)-0833, 2021)."], "caution": "Some of these results are doubtful; see the notes after them.", "values": {"sites": {"Sr": {"Vzz_1e21_V_per_m2": -0.46, "asymmetry": 0.0, "isotope": "87Sr", "quadrupole_coupling_size_MHz": 3.39, "highest_NQR_line_MHz": 0.565}, "Sc": {"Vzz_1e21_V_per_m2": 0.49, "asymmetry": 0.0, "isotope": "45Sc", "quadrupole_coupling_size_MHz": 2.59, "highest_NQR_line_MHz": 0.554}, "Ga": {"Vzz_1e21_V_per_m2": 2.55, "asymmetry": 0.0, "Vzz_axis": "along c", "isotope": "69Ga", "quadrupole_coupling_size_MHz": 10.5, "highest_NQR_line_MHz": 5.27}}}, "structure": {"cell": {"a": 4.192, "c": 8.619}, "sites": [["Sr", "1a", 0, 0, 0], ["Sc", "1b", 0, 0, 0.5], ["Ga", "4h", "1/3", "2/3", 0.2865]], "relaxed_in": "r²SCAN", "starting_structure": "a calculated one from the Alexandria database"}, "ground_state": {"method": "r²SCAN", "program": "dft", "energy_above_hull_meV_per_atom": 27, "magnetic_order": "none"}, "notes_on_the_results": {"notes": ["At Ga, a coarser mesh of k-points changes the gradient by 5%.", "By Löwdin's projections, Ga's p orbital along the axis of Vzz holds 0.86 electrons, and the two across it 0.79 each on average. These counts move charge from anions to cations, so they compare only between sites with like neighbours, and to about 0.03 electron. In our tests an imbalance of under 0.2 electron followed the gradient poorly.", "At Sr and Sc, a coarser mesh of k-points may change the gradient by up to a quarter, or by 0.04 × 10²¹ V/m² where it is small."]}, "run_times": {"this_property": ["r²SCAN single point with electric field gradients (6 atoms, 4,000 k-points): 14 s on 16 vCPUs (Intel Xeon).", "r²SCAN single point with electric field gradients (6 atoms, 1,800 k-points): 32 s on 4 vCPUs (Intel Xeon).", "r²SCAN single point (6 atoms, 864 k-points): 26 s on 4 vCPUs (Intel Xeon).", "Together these used 7.6 vCPU-minutes."]}}